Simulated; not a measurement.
{"formula": "Y3Ru2Ge2", "space_group": "Pbcm", "property": "electric field gradients and quadrupole couplings", "method": {"name": "r²SCAN", "program": "dft", "known_error": "In our tests on 74 crystals, 83 quadrupole couplings of various elements lay typically 10% from the measured ones, and within 25% four times in five, though small ones can be far off."}, "notes": ["The gradients are for atoms at rest. Vzz is the tensor's principal value of largest size. A coupling is the size of eQVzz/h, for the isotope's tabulated quadrupole moment Q (Stone, IAEA, INDC(NDS)-0833, 2021). A site's number counts its element's sites in the structure's order."], "caution": "Some of these results are doubtful; see the notes after them.", "values": {"sites": {"Y1": {"Vzz_1e21_V_per_m2": 4.84, "asymmetry": 0.83}, "Y2": {"Vzz_1e21_V_per_m2": -7.75, "asymmetry": 0.93}, "Ru": {"Vzz_1e21_V_per_m2": 15.6, "asymmetry": 0.56, "isotope": "101Ru", "quadrupole_coupling_size_MHz": 174, "highest_NQR_line_MHz": 49.5}, "Ge1": {"Vzz_1e21_V_per_m2": -8.83, "asymmetry": 0.29, "Vzz_axis": "at 17° to its shortest bond (to Ru)", "isotope": "73Ge", "quadrupole_coupling_size_MHz": 41.8, "highest_NQR_line_MHz": 6.93}, "Ge2": {"Vzz_1e21_V_per_m2": 5.09, "asymmetry": 0.19, "Vzz_axis": "at 90° to its shortest bond (to Ru)", "isotope": "73Ge", "quadrupole_coupling_size_MHz": 24.1, "highest_NQR_line_MHz": 4.01}}}, "structure": {"cell": {"a": 5.545, "b": 7.695, "c": 13.554}, "sites": [["Y", "4d", 0.1266, 0.2329, 0.25], ["Y", "8e", 0.3495, 0.5971, 0.0994], ["Ru", "8e", 0.1474, 0.5321, 0.5906], ["Ge", "4c", 0.1231, 0.25, 0], ["Ge", "4d", 0.37, 0.8863, 0.25]], "relaxed_in": "r²SCAN", "starting_structure": "a calculated one from the Alexandria database"}, "ground_state": {"method": "r²SCAN", "program": "dft", "energy_above_hull_meV_per_atom": 12, "magnetic_order": "none"}, "notes_on_the_results": {"notes": ["By Löwdin's projections, Ge1's p orbital along the axis of Vzz holds 1.02 electrons, and the two across it 1.00 each on average; Ge2's p orbital along the axis of Vzz holds 1.06 electrons, and the two across it 1.11 each on average. These counts move charge from anions to cations, so they compare only between sites with like neighbours, and to about 0.03 electron. In our tests an imbalance of under 0.2 electron followed the gradient poorly.", "At Y1, Y2 and Ru, a coarser mesh of k-points may change the gradient by up to a quarter, or by 0.04 × 10²¹ V/m² where it is small.", "Where the asymmetry is near 1, Vzz's sign and axis say little."]}, "run_times": {"this_property": ["r²SCAN single point with electric field gradients, 2 runs (28 atoms): 42 s (180 k-points) and 84 s (108 k-points) on 16 vCPUs (Intel Xeon).", "r²SCAN single point (28 atoms, 168 k-points): 56 s on 16 vCPUs (Intel Xeon).", "Together these used 49 vCPU-minutes."]}}